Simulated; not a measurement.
{"formula": "Sc5Mg2Co2Pd", "space_group": "P4/mbm", "property": "orbital make-up of the electronic states", "method": {"name": "r²SCAN, with Löwdin's projections of the states", "program": "our DFT code", "known_error": "In our tests on 61 crystals, our DFT code and VASP agreed within 0.05 eV on a centre and 1 point on a share nine times in ten, but another choice of orbitals often changes a share by 10 to 60% of itself, and typically moves a centre by 0.1 eV, or by 0.3 for an early metal's d and 0.7 for a metal's p."}, "notes": ["Our DFT code projects the states on free atoms' orbitals, made orthogonal by Löwdin's method, and our own script averages over energy, so counts and shares are approximate.", "A shell's centre is the mean energy of the middle 80% of its filled states, over all its element's atoms, and its marks are the means around their 10% and 90% points. Its count includes its share of the bonds, so a formally empty shell has one too.", "Energies are from the Fermi level, and states are counted down to −12 eV, or −17 for Sc 3d. A shell may have gaps between its marks, so its centre is a mean and needn't be a level. Weight in a distant band can pull a mark far out, and the centre too.", "Densities of states are of both spins, and are converged to about 5%, except beside narrow peaks and in dips. Those at the Fermi level are averaged over about 0.1 eV, so beside a steep edge they take in its tail.", "The rest of the states lies in shells that aren't named, such as most elements' outer s, or in no orbital, as between the atoms. Most metals' empty p shells aren't projected on, so their neighbours' counts and shares take in part of that weight.", "The d shell of Sc is wide enough to take in part of the neighbours' states, so its weight in the filled states and at the Fermi level can be too high.", "The remaining notes are on the crystal's structure and ground state.", "r²SCAN puts the magnetic metals Cr, Fe and Co too low in energy beside many of their compounds, so one that has been made can seem unstable, most of all where that element is among its competing phases.", "r²SCAN can give a metal moments that are too large, or that the real one lacks, and can choose the wrong order."], "values": {"filled_shells": {"Sc 3d": {"electrons_per_atom": 2.0, "centre_eV": -1.53, "lower_mark_eV": -3.4, "upper_mark_eV": -0.2}, "Co 3d": {"electrons_per_atom": 8.0, "centre_eV": -1.7, "lower_mark_eV": -2.5, "upper_mark_eV": -0.9}, "Pd 4d": {"electrons_per_atom": 9.3, "centre_eV": -3.55, "lower_mark_eV": -4.1, "upper_mark_eV": -2.6}}, "states_at_the_fermi_level_per_eV_per_atom": 0.68, "mean_states_per_eV_per_atom_in_ranges_from_the_fermi_level": {"−1.5 to 0 eV": 0.93, "−0.3 to 0 eV": 0.88, "0 to 0.3 eV": 0.65, "0 to 1.5 eV": 0.8}, "shares_at_the_fermi_level_percent": {"Sc 3d": 57, "Co 3d": 12, "Pd 4d": 2, "the rest": 29}, "states_at_the_fermi_level_per_eV_per_atom_of_its_element": {"Sc 3d": 0.77, "Co 3d": 0.41, "Pd 4d": 0.12}}, "structure": {"cell": {"a": 10.954, "c": 3.256}, "sites": [["Sc", "2c", 0, 0.5, 0.5], ["Sc", "8j", 0.0698, 0.2034, 0.5], ["Mg", "4g", 0.1761, 0.6761, 0], ["Co", "4g", 0.3682, 0.8682, 0], ["Pd", "2a", 0, 0, 0]], "relaxed_in": "r²SCAN", "starting_structure": "a calculated one from the Alexandria database"}, "ground_state": {"method": "r²SCAN", "program": "our DFT code", "energy_above_hull_meV_per_atom": 92, "magnetic_order": "antiferromagnetic"}, "notes_on_the_results": {"notes": ["Within 1.5 eV of the Fermi level the density of states, per eV and atom and averaged over about 0.1 eV, is highest (1.41) at the lower end of that range. Within 1.5 eV of the Fermi level it is lowest (0.61) at +0.10 eV."]}, "run_times": {"this_property": ["Our DFT code, r²SCAN single point with density of states (20 atoms, 176 k-points, 720-point k-mesh for the density of states, spin-polarised): 3.8 min on 16 vCPUs (Intel Xeon)."]}}